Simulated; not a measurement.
{"formula": "GaGeTe", "space_group": "R-3m", "property": "point defect", "of": {"defect": "Br on Te's site"}, "method": {"name": "DD-RSH-CAM supercell at one k-point, with the atoms held where r²SCAN+rVV10 left them after a search in PBEsol, and corrected for its size", "program": "VASP 6.6.1, with our DFT code for the band gap and the permittivities, and pydefect 0.10.1 for the correction", "known_error": "Seventeen donors' levels were 0.19 eV from measured ones on average, but the six deeper than 0.1 eV were 0.4 off and the worst 1.7."}, "notes": ["Those differ slightly, which adds to the error of any difference between the runs, and can by itself fail a check.", "Only the nearest neighbours are listed, so longer bonds may be left out.", "The remaining notes are on the crystal's structure and ground state.", "Without spin–orbit coupling, a narrow gap in r²SCAN+rVV10 of a compound of Sb, Te, Hg or Tl can be too wide as well as too narrow."], "caution": "Some of these results are doubtful; see the notes after them.", "structure": {"cell": {"a": 4.05, "c": 35.078}, "sites": [["Ga", "6c", 0, 0, 0.2472], ["Ge", "6c", 0, 0, 0.178], ["Te", "6c", 0, 0, 0.3835]], "relaxed_in": "r²SCAN+rVV10", "starting_structure": "a calculated one from the Materials Project"}, "values": {"host_band_gap_eV": 0.99, "stable_charges": [1, -1], "further_charges_may_be_stable": true, "transition_levels": [{"charges": "+1/-1", "above_valence_band_eV": 0.87, "below_conduction_band_eV": 0.12}]}, "ground_state": {"method": "r²SCAN+rVV10", "program": "our DFT code", "energy_above_hull_meV_per_atom": 0, "magnetic_order": "none"}, "notes_on_the_results": {"notes": ["Charges from +1 to −1 were calculated, in a supercell of 48 atoms whose images lie 10.7 Å apart. There, at one mean-value k-point, away from Γ, VASP relaxed ten defect structures with PBEsol, and then, with r²SCAN+rVV10, the best at each charge that the defect held. A relaxation stops, often at its first step in the second functional, once it is predicted to gain under 4 meV more in the first or 8 meV in the second, and that gain is counted. One that runs out of steps may have up to 50 meV left. The size correction (after Kumagai and Oba) uses a static permittivity of 8.3 to 12.7 by axis, from our DFT code's perturbation theory with r²SCAN. That functional gives this crystal a direct gap of only 0.55 eV, so the permittivity is a rough one, from a coarse k-mesh that avoids the points of high symmetry.", "VASP then ran DD-RSH-CAM on three of the defect's structures and on the perfect cell, with the atoms held. Those are the states that were stable in r²SCAN or might become so, and the hybrid hasn't tested any other charge. The valence-band top is the perfect cell's highest level, moved by r²SCAN's step from its k-point to the true top, and the gap of 1.0 eV is DD-RSH-CAM's by our DFT code. These values leave out spin–orbit coupling, which narrows the ground state's gap by 0.07 eV. DD-RSH-CAM's share of exact exchange falls from 100% at short range to 10% at long range, which is the inverse of the crystal's electronic permittivity, and is half way between at 0.4 Å.", "As the Fermi level rises through the gap, the defect's charge goes from +1 to −1. (+1/−1) lies 0.87 eV above the valence-band top and 0.12 eV below the conduction-band bottom. It takes more than one electron at once, but there the charge 0 lies 0.10 eV higher, so near that a negative U isn't shown.", "Counting from the valence-band top, the study from r²SCAN+rVV10's energies, in HSE06's gap of 0.9 eV, has (+1/−1) at 0.71 eV. That puts (+1/−1) 0.18 eV below HSE06's conduction-band bottom.", "At a charge of +1, it has 3 Ga at 2.68 Å, where Te had 3 Ga at 2.66 Å, and lies 0.4 Å off the site. At a charge of −1, it has 2 Ga at 2.55 Å, where Te had 3 Ga at 2.66 Å (of which 1 Ga is now 4.07 Å away), and lies 0.4 Å off the site, and one Ga atom has moved 1.5 Å away from the defect's site."]}, "run_times": {"this_property": ["Our DFT code, r²SCAN DFPT permittivity and Born charges with their ground state (6 atoms, 338 k-points, further k-points of its own for the field's response): 62 s on 16 vCPUs (AMD EPYC).", "Our DFT code, RPA@r²SCAN dielectric matrix at one q-point with its ground state (6 atoms, 4 k-points, 693 empty bands, 150 eV screening cutoff): 10 s on 16 vCPUs (AMD EPYC).", "Our DFT code, DD-RSH-CAM single point (6 atoms, 100 k-points): 19 min on 16 vCPUs (AMD EPYC).", "Our DFT code, DD-RSH-CAM's screened stand-in single point with band energies (6 atoms, 100 k-points, bands at 2 k-points): 20 min on 16 vCPUs (AMD EPYC).", "Our DFT code, r²SCAN single point, 2 runs (6 atoms): 6 s (64 k-points) and 7 s (338 k-points) on 4 vCPUs (AMD EPYC).", "Our DFT code, r²SCAN single point with band energies, 3 runs (6 atoms): from 7 s (98 k-points, bands at 4 k-points) to 13 s (169 k-points, bands at 88 k-points) on 4 vCPUs (AMD EPYC), summing to 29 s.", "Our DFT code, HSE06 single point with band energies (6 atoms, 100 k-points, bands at 2 k-points): 15 min on 16 vCPUs (AMD EPYC).", "Our DFT code, r²SCAN DFPT permittivity and Born charges with their ground state (6 atoms, 64 k-points): 5.6 min on 4 vCPUs (AMD EPYC).", "Our DFT code, r²SCAN DFPT Γ-point phonons with their ground state (6 atoms, 64 k-points): 9.0 min on 4 vCPUs (AMD EPYC).", "pydefect, finite-size charge corrections, 11 runs: 2 to 3 s each on 4 vCPUs, summing to 24 s.", "Its runs, timed or not, include those on the perfect crystal, and the semilocal search for the defect's structures."]}}